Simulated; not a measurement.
{"formula": "La5Co2Al3", "space_group": "Cmcm", "property": "electric field gradients and quadrupole couplings", "method": {"name": "r²SCAN", "program": "dft", "known_error": "In our tests on 74 crystals, 83 quadrupole couplings of various elements lay typically 10% from the measured ones, and within 25% four times in five, though small ones can be far off."}, "notes": ["The gradients are for atoms at rest. Vzz is the tensor's principal value of largest size. A coupling is the size of eQVzz/h, for the isotope's tabulated quadrupole moment Q (Stone, IAEA, INDC(NDS)-0833, 2021). A site's number counts its element's sites in the structure's order.", "At La1, La2, La3 and Co, a coarser mesh of k-points may change the gradient by up to a quarter, or by 0.04 × 10²¹ V/m² where it is small.", "The remaining notes are on the crystal's structure and ground state.", "r²SCAN puts the magnetic metals Cr, Fe and Co too low in energy beside many of their compounds, so one that has been made can seem unstable, most of all where that element is among its competing phases."], "values": {"sites": {"La1": {"Vzz_1e21_V_per_m2": -3.9, "asymmetry": 0.65, "isotope": "139La", "quadrupole_coupling_size_MHz": 19.4, "highest_NQR_line_MHz": 3.98}, "La2": {"Vzz_1e21_V_per_m2": -10.7, "asymmetry": 0.33, "isotope": "139La", "quadrupole_coupling_size_MHz": 53.3, "highest_NQR_line_MHz": 11.3}, "La3": {"Vzz_1e21_V_per_m2": 13.4, "asymmetry": 0.68, "isotope": "139La", "quadrupole_coupling_size_MHz": 66.6, "highest_NQR_line_MHz": 13.6}, "Co": {"Vzz_1e21_V_per_m2": 7.61, "asymmetry": 0.13, "isotope": "59Co", "quadrupole_coupling_size_MHz": 77.3, "highest_NQR_line_MHz": 16.5}, "Al1": {"Vzz_1e21_V_per_m2": -2.66, "asymmetry": 0.28, "Vzz_axis": "along c", "isotope": "27Al", "quadrupole_coupling_size_MHz": 9.44, "highest_NQR_line_MHz": 2.79}, "Al2": {"Vzz_1e21_V_per_m2": 1.81, "asymmetry": 0.7, "Vzz_axis": "at 90° to its shortest bond (to Co)", "isotope": "27Al", "quadrupole_coupling_size_MHz": 6.43, "highest_NQR_line_MHz": 1.79}}}, "structure": {"cell": {"a": 14.184, "b": 6.75, "c": 10.645}, "sites": [["La", "4c", 0, 0.0887, 0.25], ["La", "8e", 0.38, 0, 0], ["La", "8g", 0.2144, 0.7647, 0.25], ["Co", "8f", 0, 0.172, 0.5642], ["Al", "4c", 0, 0.6151, 0.25], ["Al", "8e", 0.1457, 0, 0]], "relaxed_in": "r²SCAN", "starting_structure": "a guess, made by putting other elements into another crystal's structure, and relaxing or resizing it with learned potentials"}, "ground_state": {"method": "r²SCAN", "program": "dft", "energy_above_hull_meV_per_atom": 38, "magnetic_order": "none"}, "notes_on_the_results": {"notes": ["By Löwdin's projections, Al1's p orbital along the axis of Vzz holds 0.81 electrons, and the two across it 0.74 each on average; Al2's p orbital along the axis of Vzz holds 0.77 electrons, and the two across it 0.80 each on average. These counts move charge from anions to cations, so they compare only between sites with like neighbours, and to about 0.03 electron. In our tests an imbalance of under 0.2 electron followed the gradient poorly."]}, "run_times": {"this_property": ["r²SCAN single point with electric field gradients, 2 runs (20 atoms): 24 s (192 k-points) and 32 s (400 k-points) on 16 vCPUs (AMD EPYC).", "r²SCAN single point (20 atoms, 192 k-points): 30 s on 16 vCPUs (AMD EPYC).", "Together these used 23 vCPU-minutes."]}}